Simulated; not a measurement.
{"series": "Loss of X from CH3X as a radical, in the gas", "what_changes": "the ligand X", "about": "These values are gathered from the members' own records, and the series may have further members that aren't given here. A pair of members is compared in the methods that have both. The methods disagree on it if two put it in opposite orders, each by more than any stated margin, and it's otherwise too close to tell if one is within that margin. Signs are counted likewise. A percentage is null where the mean size is within the margin. Agreement between methods doesn't show that they're right.", "quantities": [{"quantity": "the reaction's enthalpy at 298 K, in kJ/mol", "methods_and_checks": ["Single points, in Gaussian bases, on PBE0-D3(BJ) structures, with shared vibrational and spin–orbit terms. CCSD(T) is in a triple-zeta basis, with MP2's correction to quadruple zeta. A member may never have been made. The check that follows covers only the members that are marked as within it. On 36 measured main-group bond enthalpies (nearly all to H, halogens or alkyls, and none of them to Ga or In), ωB97M-V is off by a mean of 10 kJ/mol (3.1%), and passes the marks that were set beforehand."], "members": [{"member": "CH4 (X = H)", "note": "It's within the check.", "ωB97M-V": 438.7, "PBE0-D3(BJ)": 426.1, "r²SCAN-D4": 419.3, "ωB97M(2)": 440.6, "CCSD(T)": 436.2}, {"member": "CH3F (X = F)", "note": "It's within the check.", "ωB97M-V": 461.4, "PBE0-D3(BJ)": 450.9, "r²SCAN-D4": 441.7, "ωB97M(2)": 459.5, "CCSD(T)": 455.2}, {"member": "CH3Cl (X = Cl)", "note": "It's within the check.", "ωB97M-V": 353.4, "PBE0-D3(BJ)": 348.9, "r²SCAN-D4": 334.4, "ωB97M(2)": 351.2, "CCSD(T)": 342.1}, {"member": "CH3Br (X = Br)", "note": "It's within the check.", "ωB97M-V": 285.4, "PBE0-D3(BJ)": 289.2, "r²SCAN-D4": 276.4, "ωB97M(2)": 293.0, "CCSD(T)": 287.4}, {"member": "CH3I (X = I)", "note": "It's within the check.", "ωB97M-V": 225.7, "PBE0-D3(BJ)": 231.3, "r²SCAN-D4": 215.7, "ωB97M(2)": 235.6, "CCSD(T)": 231.2}], "agreement": {"margin": 4.0, "all methods": {"on_each_member's_sign": {"agree": 5, "disagree": 0}, "on_each_pair's_order": {"agree": 10, "disagree": 0}}, "PBE0-D3(BJ) against ωB97M-V": {"on_each_member's_sign": {"agree": 5, "disagree": 0}, "on_each_pair's_order": {"agree": 10, "disagree": 0}, "mean_difference": -3.64, "mean_absolute_difference_as_percent_of_the_mean_size": 2.1, "mean_absolute_difference_in_changes_between_members_as_percent_of_their_mean_size": 8.1}, "r²SCAN-D4 against ωB97M-V": {"on_each_member's_sign": {"agree": 5, "disagree": 0}, "on_each_pair's_order": {"agree": 10, "disagree": 0}, "mean_difference": -15.4, "mean_absolute_difference_as_percent_of_the_mean_size": 4.4, "mean_absolute_difference_in_changes_between_members_as_percent_of_their_mean_size": 4.9}, "ωB97M(2) against ωB97M-V": {"on_each_member's_sign": {"agree": 5, "disagree": 0}, "on_each_pair's_order": {"agree": 10, "disagree": 0}, "mean_difference": 3.06, "mean_absolute_difference_as_percent_of_the_mean_size": 1.3, "mean_absolute_difference_in_changes_between_members_as_percent_of_their_mean_size": 5.4}, "CCSD(T) against ωB97M-V": {"on_each_member's_sign": {"agree": 5, "disagree": 0}, "on_each_pair's_order": {"agree": 10, "disagree": 0}, "mean_difference": -2.5, "mean_absolute_difference_as_percent_of_the_mean_size": 1.6, "mean_absolute_difference_in_changes_between_members_as_percent_of_their_mean_size": 6.7}}}, {"quantity": "the length of the bond that breaks, in Å", "methods_and_checks": ["Relaxed in PBE0-D3(BJ), in the DFT code. On 33 measured gas-phase bond lengths, PBE0-D3(BJ) is off by a mean of 0.009 Å (0.5%), and passes the marks that were set beforehand."], "members": [{"member": "CH4 (X = H)", "PBE0-D3(BJ)": 1.089}, {"member": "CH3F (X = F)", "PBE0-D3(BJ)": 1.378}, {"member": "CH3Cl (X = Cl)", "PBE0-D3(BJ)": 1.774}, {"member": "CH3Br (X = Br)", "PBE0-D3(BJ)": 1.932}, {"member": "CH3I (X = I)", "PBE0-D3(BJ)": 2.129}]}]}